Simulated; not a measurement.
{"formula": "Na3SbS4", "space_group": "P-42_1c", "property": "refractive index and optical absorption", "method": {"name": "r²SCAN by independent particles, moved to HSE06's gap, without excitons, local fields, phonons or spin–orbit coupling", "program": "dft", "known_error": "In our tests on 54 crystals with direct gaps over 1.2 eV, it missed the refractive index measured below the gap by 3% on average, while Abbe numbers were about a quarter too high, and absorption near the edge was often only half the measured."}, "notes": ["If p, d or f levels of Sb form a band edge, spin–orbit coupling mixes them, which can brighten a weak or forbidden transition, though not one that parity forbids, and can shrink the spread between polarisations.", "The onsets share the error of HSE06's gap. In our tests on 150 semiconductors to which it gave 1 to 4 eV, HSE06 missed the measured gap by 0.3 eV on average, and was up to about 1 eV too narrow in ionic ones.", "The remaining notes are on the crystal's structure and ground state.", "The gap in r²SCAN is typically 20 to 30% too narrow, by our tests."], "values": {"refractive_index_at_long_wavelengths": 2.13, "electronic_permittivity": 4.56, "refractive_index_at_589_nm": 2.24, "refractive_index_at_589_nm_by_polarisation": {"across c": 2.25, "along c": 2.22}, "birefringence_at_long_wavelengths": 0.019, "birefringence_at_589_nm": 0.023, "abbe_number": 14, "onset_of_direct_absorption_at_1_per_μm_eV": 3.52, "onset_above_band_gap_eV": 0.4, "onset_of_direct_absorption_at_10_per_μm_eV": 3.75, "direct_absorption_at_589_nm_per_μm": 0, "efficiency_of_an_ideal_solar_cell_0.5_μm_thick_by_direct_absorption_percent": 1.5}, "structure": {"cell": {"a": 7.133, "c": 7.34}, "sites": [["Na", "2a", 0, 0, 0], ["Na", "4d", 0, 0.5, 0.0783], ["Sb", "2b", 0, 0, 0.5], ["S", "8e", 0.1702, 0.2104, 0.3191]], "relaxed_in": "r²SCAN", "starting_structure": "a measured one from the Crystallography Open Database"}, "ground_state": {"method": "r²SCAN", "program": "dft", "energy_above_hull_meV_per_atom": 0, "magnetic_order": "none"}, "notes_on_the_results": {"notes": ["Every transition is moved up by 0.69 eV, which makes the least direct gap 3.12 eV, as in HSE06. That is also its band gap.", "The transition across r²SCAN's least direct gap, at Γ, is forbidden or nearly so: its Kane energy 2|p|²/m is under 0.01 eV. The first transition at that point whose mean Kane energy is 1 eV or more lies 0.56 eV higher.", "Direct absorption that is under 1 per μm, but can still matter in a thick piece, begins at the least direct gap of 3.12 eV.", "Some polarisation reaches 1 per μm at 3.48 eV, and at 3.59 eV all of them do, a spread of 0.10 eV. By axis, it is first reached at 3.48 eV across c and 3.59 eV along c.", "Up to 10 eV, the mean ε₂, smoothed, has peaks of 5.0 at 4.0 eV, 12 at 6.5 eV and 5.8 at 8.1 eV.", "Sunlight (AM1.5G) offers 1.3 mA/cm² above the band gap of 3.12 eV, of which a film 500 nm thick on a mirror, with no reflection at its front, absorbs 0.6. With only the radiative loss of a perfect absorber with that gap, a film's efficiency would be 1.5%."]}, "run_times": {"this_property": ["HSE06 single point with band energies (16 atoms, 32 k-points, bands at 1 k-point): 50 s on 16 vCPUs (AMD EPYC).", "r²SCAN single point with independent-particle optics, 2 runs (16 atoms, 48 k-points): 26 s (1 k-point for the optics, 28 empty bands) and 4.3 min (70 empty bands) on 4 vCPUs (AMD EPYC).", "Together these used 32 vCPU-minutes."]}}